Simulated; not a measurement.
{"formula": "VTe3", "space_group": "Cmcm", "property": "altermagnetism and spin splitting", "method": {"name": "r²SCAN+rVV10", "program": "dft", "known_error": "Its classing of a given order agreed with a second analysis for all 137 antiferromagnets in our tests, so it is as sure as the calculated order and structure."}, "notes": ["The values leave out spin–orbit coupling.", "The remaining notes are on the crystal's structure and ground state.", "r²SCAN+rVV10 can give a metal moments that are too large, or that the real one lacks, and can choose the wrong order."], "caution": "The crystal's structure or ground state is in some doubt; see the notes after the results.", "structure": {"cell": {"a": 3.548, "b": 13.513, "c": 8.417}, "sites": [["V", "4c", 0, 0.2377, 0.25], ["Te", "4c", 0, 0.5885, 0.25], ["Te", "8f", 0, 0.1486, 0.5643]], "relaxed_in": "r²SCAN+rVV10", "starting_structure": "a calculated one from the Alexandria database"}, "values": {"is_altermagnet": false, "largest_spin_moment_within_a_sphere_μB": 1.06}, "ground_state": {"method": "r²SCAN+rVV10", "program": "dft", "energy_above_hull_meV_per_atom": 162, "magnetic_order": "antiferromagnetic"}, "notes_on_the_results": {"notes": ["In the calculated order, spins are parallel out to 3.55 Å, and opposed in half of the V–V pairs at 4.58 Å. The real crystal's pattern can be another.", "It isn't an altermagnet, since a translation takes one spin's atoms to the other's, which makes the two spins' bands the same at every k-point. None of the orders that were searched is one.", "The remaining notes are on the crystal's structure and ground state.", "Another structure of this formula, one built by analogy with a form of CrTe₃, in space group P2_1/c, lies 105 meV per atom below the crystal.", "In its magnetic order, a distortion shifts atoms by up to 0.02 Å, which is averaged out in the structure that is given."]}}